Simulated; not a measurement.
{"formula": "Ca2CeZrP4", "space_group": "P2/m", "property": "spin–orbit splittings at the band edges", "method": {"name": "r²SCAN with spin–orbit coupling", "program": "dft", "known_error": "In our tests on 11 semiconductors with no atom heavier than tellurium, r²SCAN's split-off energies were typically 5% under the measured ones (in Carrier and Wei, arXiv:cond-mat/0403409), while its gaps are usually too narrow, and its spin splittings have had only one test against measurement (Sakano et al., arXiv:1205.3005)."}, "notes": ["The bands, and so the gap, were made self-consistent with spin–orbit coupling, with no atom moved.", "The crystal has an inversion, which with time reversal keeps every level twofold, so no band's spins are split.", "The remaining notes are on the crystal's structure and ground state.", "r²SCAN leaves the 4f electron of trivalent Ce at the Fermi level, which can make an insulator a metal. A partly filled 4f shell has several states in r²SCAN, and a calculation can end in one that is up to 0.1 eV per atom above the lowest."], "caution": "The crystal's structure or ground state is in some doubt; see the notes after the results.", "structure": {"cell": {"a": 6.936, "b": 4.002, "c": 7.01, "beta": 109.05}, "sites": [["Ca", "1a", 0, 0, 0], ["Ca", "1e", 0.5, 0.5, 0], ["Ce", "1f", 0, 0.5, 0.5], ["Zr", "1g", 0.5, 0, 0.5], ["P", "2m", 0.2555, 0, 0.7294], ["P", "2n", 0.268, 0.5, 0.2747]], "relaxed_in": "r²SCAN", "starting_structure": "a calculated one from the Alexandria database"}, "values": {"r²SCAN_gap_without_the_coupling_eV": 0.29, "r²SCAN_gap_with_the_coupling_eV": 0.27, "valence_top_at": "Γ", "conduction_bottom_at": "Γ", "valence_spin_splitting_meV": 0, "valence_spin_splitting_coefficient_α_eV_Å": 0, "conduction_spin_splitting_meV": 0, "conduction_spin_splitting_coefficient_α_eV_Å": 0}, "ground_state": {"method": "r²SCAN", "program": "dft", "energy_above_hull_meV_per_atom": 14, "magnetic_order": "none"}, "notes_on_the_results": {"notes": ["Without the coupling, the valence edge at Γ has three levels within 116 meV. With it, the second pair of levels there lies 22 meV lower than the first, and the third 130 meV lower. The closest fit to one threefold level has a split-off energy of 37 meV. That doesn't count as a value, since unrelated levels can fit so small an energy by chance.", "Without the coupling, the conduction edge isn't a threefold level that lies clear of the other bands, so it gets no split-off energy.", "The remaining notes are on the crystal's structure and ground state.", "In r²SCAN, a gap as narrow as this crystal's is often half the real one, or less.", "Its Ce comes out tetravalent, with no moment, which is doubtful in a compound without N, O, F or Cl: in our tests Ce was trivalent in all 30 such compounds that had a gap and a measured structure, though most of their formulas ask for that. So the real crystal, if it exists, may have moments on Ce, and then a narrower gap or none, whatever the method's usual error."]}, "run_times": {"this_property": ["r²SCAN+SOC single point with band energies (8 atoms, 80 k-points, with a search for the band edges over many further k-points): 10 s on 16 vCPUs (Intel Xeon)."]}}